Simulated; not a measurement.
{"formula": "FeVO4·H2O", "space_group": "P-1", "property": "band gap and magnetic moments under pressure", "method": {"name": "r²SCAN+U (U = 2.5 eV on Fe and 1 eV on V), from cells of slightly less and more volume with the shape and atoms relaxed, at 0 K", "program": "dft", "known_error": "In our tests of r²SCAN on nine mostly stiff crystals without moments, the gap's dE/d ln V was on average 1.0 eV from the measured one and its dE/dP 7 meV per GPa, though a soft crystal's error per GPa can be many times that, and those tests say nothing of a magnet's slopes."}, "notes": ["The remaining notes are on the crystal's structure and ground state.", "In our tests on oxides, the gap in r²SCAN with a U missed measured ones by 0.5 eV on average, and was about as often too wide as too narrow.", "r²SCAN+U can choose the wrong magnetic order, or give one to a crystal that really has none."], "caution": "Some of these results are doubtful; see the notes after them.", "values": {"gap_slope_with_pressure_meV_per_GPa": 6.8, "gap_slope_with_log_volume_eV": -0.41, "least_direct_gap_slope_with_log_volume_eV": -0.18, "log_moment_slope_with_log_volume": 0.03, "hydrostatic_bulk_modulus_GPa": 59.7}, "structure": {"cell": {"a": 5.478, "b": 5.654, "c": 6.654, "alpha": 100.65, "beta": 95.08, "gamma": 107.22}, "sites": [["Fe", "2i", 0.1354, 0.2206, 0.2006], ["V", "2i", 0.2407, 0.3772, 0.7454], ["O", "2i", 0.1192, 0.2631, 0.4956], ["O", "2i", 0.1237, 0.1365, 0.8811], ["O", "2i", 0.1456, 0.6334, 0.8353], ["O", "2i", 0.4095, 0.0344, 0.237], ["O", "2i", 0.4276, 0.5294, 0.2221], ["H", "2i", 0.3709, 0.8507, 0.2063], ["H", "2i", 0.4206, 0.8892, 0.8003]], "relaxed_in": "r²SCAN+U (U = 2.5 eV on Fe and 1 eV on V)", "starting_structure": "a measured one from the Crystallography Open Database"}, "ground_state": {"method": "r²SCAN+U", "program": "dft", "energy_above_hull_meV_per_atom": 0, "band_gap_eV": 2.66, "magnetic_order": "antiferromagnetic"}, "notes_on_the_results": {"notes": ["With 2% less and more volume (steps of 0.02 in ln V), and the shape and atoms relaxed, in the same magnetic order, the pressure changes by +1.12 and −1.27 GPa, which is a bulk modulus of 59.7 GPa. Each 1% of volume changes a by 0.46%, b by 0.18% and c by 0.34%, and the angles too.", "The r²SCAN+U gap changes by +7 meV when squeezed and by −10 meV when stretched, so dE/d ln V is −0.41 eV and dE/dP is 6.8 meV per GPa.", "The least direct gap changes by +1 meV when squeezed and by −6 meV when stretched, so its dE/d ln V is −0.18 eV and its dE/dP is 3.0 meV per GPa. The two sides differ, so that slope is rough.", "The integral of the spin density's size, which is 0.53 μB per atom, changes by −0.06% when squeezed and by +0.07% when stretched, so d ln m/d ln V is 0.03.", "A slope of under 1 eV in the volume is within the method's error, so even its sign is unsure."]}, "run_times": {"this_property": ["r²SCAN+U relaxation in a fixed cell, 11 runs (36 atoms, 108 k-points, spin-polarised): from 58 s (2 steps) to 2.0 min (7 steps) on 16 vCPUs (AMD EPYC), summing to 17 min.", "r²SCAN+U single point with band energies, 3 runs (36 atoms, 108 k-points, bands at 79 k-points, spin-polarised): 60 to 73 s each on 16 vCPUs (AMD EPYC), summing to 3.4 min.", "Together these used 5.3 vCPU-hours."]}}